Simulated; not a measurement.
{"material": "Al3Ni", "structure_type": "space group Pnma", "space_group": "Pnma (62)", "method": "Plane-wave PAW DFT, on a perfect, fully ordered crystal. r²SCAN, PBEsol and RPBE each relaxed it at 0 K within its space group, and searched its primitive cell for a lower electronic or magnetic state. Each keeps its own lattice. The main method is r²SCAN, whose lattice and moments any further method takes, with no such search. Spin–orbit coupling is left out unless it's named. Each film or square line is a flawless single crystal at 295 K, with the bulk's bands, and with walls that are assumed to scatter every electron diffusely. Grain boundaries, liners, surface states and confinement are left out, so the narrowest widths only show that model's limit. It's solved in the relaxation-time approximation, in which each state takes the transport time of the nearest patch of the Fermi surface in the bulk's full Boltzmann solution for scattering by phonons. A mean is over 192 evenly spread orientations, as for long grains in series.", "lab_check": "This model passed its lab check on elemental metals' films. With diffuse faces the main method differed from 16 measured rises in resistivity of thin single-crystal films, of 6 elemental metals and nearly all from one laboratory, by 39% on average (12 too low), where our limit for passing is 50%, and gave about half of the one magnet's. It differed from 12 less certain values by a factor of 1.5 on average. An earlier study of this model missed a stricter limit on more films. Lines are unchecked. No compound has a firm check.", "conventional_cell_by_method": {"r²SCAN": {"a_A": 6.5829, "b_A": 7.3076, "c_A": 4.7676}, "PBEsol": {"a_A": 6.5696, "b_A": 7.3145, "c_A": 4.7794}, "RPBE": {"a_A": 6.667, "b_A": 7.4381, "c_A": 4.8545}}, "primitive_cell_in_r²SCAN": {"vectors_A": [[6.5829, 0.0, 0.0], [0.0, 7.3076, 0.0], [0.0, 0.0, 4.7676]], "fractional_sites": [["Al", 0.0093, 0.25, 0.916], ["Al", 0.1707, 0.4435, 0.3653], ["Al", 0.1707, 0.0565, 0.3653], ["Al", 0.3293, 0.5565, 0.8653], ["Al", 0.6707, 0.4435, 0.1347], ["Al", 0.8293, 0.9435, 0.6347], ["Al", 0.6707, 0.0565, 0.1347], ["Al", 0.8293, 0.5565, 0.6347], ["Al", 0.3293, 0.9435, 0.8653], ["Al", 0.5093, 0.25, 0.584], ["Al", 0.9907, 0.75, 0.084], ["Al", 0.4907, 0.75, 0.416], ["Ni", 0.8702, 0.25, 0.4439], ["Ni", 0.3702, 0.25, 0.0561], ["Ni", 0.1298, 0.75, 0.5561], ["Ni", 0.6298, 0.75, 0.9439]]}, "largest_difference_from_a_fuller_solution_on_the_Cartesian_axes_at_5_to_20_nm_percent": {"r²SCAN": 0.8, "PBEsol": 0.8, "RPBE": 0.8}, "widths_nm": [2, 3, 4, 5, 7, 10, 15, 20, 30, 50], "mean_resistivity_uohm_cm": {"r²SCAN": {"bulk": 13.8, "film": [48.2, 38.0, 32.6, 29.2, 25.0, 21.8, 19.1, 17.7, 16.3, 15.2], "line": [92.2, 66.7, 53.7, 45.8, 36.7, 29.8, 24.3, 21.6, 18.8, 16.7]}, "PBEsol": {"bulk": 12.7, "film": [46.2, 36.3, 31.1, 27.8, 23.8, 20.6, 18.0, 16.6, 15.3, 14.2], "line": [89.4, 64.4, 51.8, 44.1, 35.2, 28.5, 23.1, 20.4, 17.7, 15.6]}, "RPBE": {"bulk": 13.9, "film": [48.4, 38.3, 32.8, 29.4, 25.2, 21.9, 19.3, 17.9, 16.5, 15.4], "line": [92.2, 66.7, 53.8, 46.0, 36.9, 29.9, 24.5, 21.7, 19.0, 16.9]}}, "least_and_most_of_the_orientations_tried_in_r²SCAN_uohm_cm": {"film": {"5 nm": [21.5, 34.8], "10 nm": [17.0, 24.5], "20 nm": [14.6, 19.4]}, "line": {"5 nm": [33.3, 52.7], "10 nm": [23.0, 33.1], "20 nm": [17.6, 23.6]}}, "by_top_face_in_r²SCAN_uohm_cm": {"(001), with the current along [100]": {"film": {"5 nm": 29.1, "10 nm": 22.1, "20 nm": 18.1}, "line": {"5 nm": 52.2, "10 nm": 32.7, "20 nm": 23.0}}, "(001), with the current at right angles to [100]": {"film": {"5 nm": 25.7, "10 nm": 18.8, "20 nm": 15.2}, "line": {"5 nm": 34.9, "10 nm": 23.5, "20 nm": 17.6}}, "(100), with the current along [001]": {"film": {"5 nm": 28.8, "10 nm": 22.2, "20 nm": 18.6}, "line": {"5 nm": 40.6, "10 nm": 28.1, "20 nm": 21.5}}, "(100), with the current at right angles to [001]": {"film": {"5 nm": 21.5, "10 nm": 17.0, "20 nm": 14.6}, "line": {"5 nm": 34.9, "10 nm": 23.5, "20 nm": 17.6}}, "(010), with the current along [001]": {"film": {"5 nm": 24.7, "10 nm": 20.4, "20 nm": 17.8}, "line": {"5 nm": 40.6, "10 nm": 28.1, "20 nm": 21.5}}, "(010), with the current at right angles to [001]": {"film": {"5 nm": 33.6, "10 nm": 24.2, "20 nm": 19.1}, "line": {"5 nm": 52.2, "10 nm": 32.7, "20 nm": 23.0}}, "(110), with the current along [001]": {"film": {"5 nm": 29.4, "10 nm": 22.4, "20 nm": 18.6}, "line": {"5 nm": 40.9, "10 nm": 28.5, "20 nm": 21.8}}, "(110), with the current at right angles to [001]": {"film": {"5 nm": 31.0, "10 nm": 22.5, "20 nm": 17.7}, "line": {"5 nm": 46.0, "10 nm": 29.4, "20 nm": 21.0}}, "(101), with the current along [010]": {"film": {"5 nm": 23.4, "10 nm": 17.9, "20 nm": 14.9}, "line": {"5 nm": 34.9, "10 nm": 23.4, "20 nm": 17.6}}, "(101), with the current at right angles to [010]": {"film": {"5 nm": 30.7, "10 nm": 23.5, "20 nm": 19.2}, "line": {"5 nm": 51.3, "10 nm": 32.8, "20 nm": 23.4}}, "(011), with the current along [100]": {"film": {"5 nm": 31.2, "10 nm": 22.9, "20 nm": 18.5}, "line": {"5 nm": 52.3, "10 nm": 32.8, "20 nm": 23.0}}, "(011), with the current at right angles to [100]": {"film": {"5 nm": 24.3, "10 nm": 19.0, "20 nm": 16.0}, "line": {"5 nm": 36.5, "10 nm": 24.9, "20 nm": 18.9}}, "(111), with the current along [10-1]": {"film": {"5 nm": 33.3, "10 nm": 24.3, "20 nm": 19.3}, "line": {"5 nm": 51.7, "10 nm": 33.1, "20 nm": 23.6}}, "(111), with the current at right angles to [10-1]": {"film": {"5 nm": 25.0, "10 nm": 19.1, "20 nm": 15.9}, "line": {"5 nm": 35.9, "10 nm": 24.7, "20 nm": 18.7}}}, "mean_resistivity_of_a_10_nm_line": {"range_across_methods_as_percent_of_their_mean": 5.1, "over_copper's_in_the_same_functional": {"r²SCAN": 3.67, "PBEsol": 3.54, "RPBE": 3.45}}, "mean_resistivity_of_a_5_nm_line": {"range_across_methods_as_percent_of_their_mean": 4.1, "over_copper's_in_the_same_functional": {"r²SCAN": 3.16, "PBEsol": 3.07, "RPBE": 2.98}}, "run_times": ["r²SCAN relaxation of the crystal, with a search for lower electronic states, in the DFT code (16 atoms): 217 s on 16 vCPUs (AMD EPYC).", "PBEsol relaxation of the crystal, with a search for lower electronic states, in the DFT code (16 atoms): 131 s on 32 vCPUs (AMD EPYC).", "RPBE relaxation of the crystal, with a search for lower electronic states, in the DFT code (16 atoms): 116 s on 32 vCPUs (AMD EPYC).", "r²SCAN phonons and phonon-limited resistivity, in the DFT code (16 atoms): 2,173 s on 32 vCPUs (AMD EPYC).", "PBEsol phonons and phonon-limited resistivity, in the DFT code (16 atoms): 1,562 s on 32 vCPUs (AMD EPYC).", "RPBE phonons and phonon-limited resistivity, in the DFT code (16 atoms): 1,588 s on 32 vCPUs (AMD EPYC)."]}